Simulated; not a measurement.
{"formula": "Fe3Si", "space_group": "Fm-3m", "property": "phonon-limited electrical resistivity", "method": {"name": "Harmonic phonons and their coupling to each spin's electrons by linear response in PBEsol, without spin–orbit coupling, and then the Boltzmann equation with the spins held in the ground state's order, whose result our own script scales to the converged plasma energies", "program": "dft", "known_error": "It leaves out magnons and disorder of the spins, and in our tests it gave 0.24 to 0.79 times the measured resistivities of seven magnets that are ordered at 300 K, and Fe's current a polarisation of 21%, against 77% measured in a film (arXiv:2412.20531)."}, "notes": ["The mesh of phonons stands for a supercell 12 Å wide.", "The current is shared between the spins by Ziman's formula, as if only phonons scattered, and no collision flipped a spin.", "Magnons and disorder of the spins are left out. They add to the resistivity and mix the two spins' currents, the more so the nearer the ordering temperature is, which isn't calculated here.", "A magnet's phonons are interpolated plainly, with no correction from the mesh for the Fermi surface, which can put λ a fifth or more off.", "These numbers are for spins that are held in order, which can itself make directions differ. If the real crystal orders only below 300 K, or not at all, then at 300 K its current isn't polarised, and any disordered moments may scatter more than the phonons do.", "It's in PBEsol since the DFT code's linear response in r²SCAN doesn't take magnets.", "The remaining notes are on the crystal's structure and ground state.", "A real form can lie above another if it is made at high pressure or temperature. DFT can also misrank two forms, as r²SCAN puts rutile above anatase, and hcp Co above bcc.", "r²SCAN puts the magnetic metals Cr, Fe and Co too low in energy beside many of their compounds, so one that has been made can seem unstable, most of all where that element is among its competing phases.", "r²SCAN can give a metal moments that are too large, or that the real one lacks, and can choose the wrong order."], "caution": "Some of these results are doubtful; see the notes after them.", "values": {"resistivity_300K_microohm_cm": 26, "current_weighted_mean_free_path_300K_nm": 4.9, "currents_spin_polarisation_towards_the_majority_percent": 11, "carriers_by_spin": {"majority": {"plasma_energy_eV": 2.8, "states_at_fermi_level_per_eV_per_atom": 0.6, "electron_phonon_coupling_lambda": 0.32, "transport_electron_phonon_coupling": 0.38}, "minority": {"plasma_energy_eV": 2.4, "states_at_fermi_level_per_eV_per_atom": 0.4, "electron_phonon_coupling_lambda": 0.36, "transport_electron_phonon_coupling": 0.37}}}, "measured": ["The measured Curie temperature is about 840 K (quoted by Wang et al., arXiv:2405.01800, 2024).", "Measured: resistivity 130 μΩ cm (BiF3 type (D03)).", "Measured: resistivity 130 μΩ cm (298 K)."], "structure": {"cell": {"a": 5.621}, "sites": [["Fe", "4a", 0, 0, 0], ["Fe", "8c", 0.25, 0.25, 0.25], ["Si", "4b", 0.5, 0.5, 0.5]], "relaxed_in": "r²SCAN", "starting_structure": "a measured one from the Crystallography Open Database"}, "ground_state": {"method": "r²SCAN", "program": "dft", "energy_above_hull_meV_per_atom": 15, "magnetic_order": "ferromagnetic"}, "notes_on_the_results": {"notes": ["The values aren't for the structure given, but for the one to which it relaxes again in PBEsol, where its volume is 4.9% smaller. The moments within its atoms' spheres are 31% smaller than the ground state's, and its net moment is 4.72 μB per formula unit, against the ground state's 6.55.", "Any mean free path isn't scaled to the converged plasma energies, and its convergence wasn't checked. With an eighth of the points on the mesh for the Fermi surface, the resistivity differs by 1%. For a spin that carries much of the current, the density of states on the mesh for the Fermi surface is 6% above the converged one, so λ is probably about as much too high. The phonons' own mesh wasn't refined. The phonons were calculated directly at none of the wavevectors that would double the primitive cell, so an instability there could be missed.", "The remaining notes are on the crystal's structure and ground state.", "The crystal lies 15 meV per atom above another structure of this formula, one from our own calculations in space group Pm-3n."]}, "run_times": {"this_property": ["PBEsol single point (4 atoms, 6×6×6 k-mesh, spin-polarised): 2 s on 4 vCPUs (AMD EPYC).", "PBEsol relaxation, 2 runs (4 atoms, spin-polarised, 5 steps): 11 s (1,024 k-points) and 27 s (17×17×17 k-mesh) on 4 vCPUs.", "PBEsol DFPT electron–phonon coupling with its ground state and Boltzmann resistivity (4 atoms, 9×9×9 k-mesh, 3×3×3 q-mesh, 26×26×26 fine k- and q-mesh, spin-polarised): 4.2 min on 16 vCPUs (AMD EPYC).", "Together these used 70 vCPU-minutes."]}}